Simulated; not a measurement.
{"formula": "Ba2Pd4Sn3Bi", "space_group": "P-4m2", "property": "relaxed structure and formation energy", "method": {"name": "r²SCAN", "program": "our DFT code", "known_error": "On alloys and other crystals with few anions or none in our tests, it missed measured formation enthalpies by 0.05 eV per atom and volumes by 1.5% on average. Its competing phases and elements may have used any of our builds. Put on one zero, their energies agreed within 0.13 meV per atom in nine of ten, but about one magnetic run in fifty ended in another state."}, "notes": ["A learned potential took the relaxation's first steps, and DFT finished it. No distortion of lower symmetry was looked for, except any that an order of spins or orbitals brings, so the crystal may be unstable against one.", "The values with spin–orbit coupling rest on a further run, with no atom moved. All the others leave it out. In our tests on six compounds, our DFT code and VASP differed by 0.01 eV per atom on average in the coupling's effect on the formation energy.", "The hull is built from a list of measured and predicted phases of these elements, in the same method. Most of those were relaxed by a learned potential and then loosely by DFT, which in a few left the potential's cell as it was.", "In our tests the cohesive energies of 22 transition metals missed by 0.4 eV per atom on average, and a compound carries its elements' errors in proportion.", "Without spin–orbit coupling, which lowers free atoms of Tl, Pb, Bi and Po, the cohesive energy is too high.", "The states at the Fermi level are averaged over about 0.1 eV.", "A label such as Pd1 counts that element's sites, in the structure's order.", "Our list of phases has no other structure of this formula, so none was compared.", "r²SCAN puts grey tin, the reference for Sn, about 0.1 eV per atom too far below white tin, the metal (against the real difference in Mehl et al., arXiv:2010.07168). So a metal's formation energy can be about 0.1 eV too high for each Sn atom, as our fit to measured intermetallics also finds, with a wide scatter. That changes its energy above the hull only where elemental Sn is a competing phase."], "structure": {"cell": {"a": 4.843, "c": 10.686}, "sites": [["Ba", "2g", 0, 0.5, 0.2452], ["Pd", "1a", 0, 0, 0], ["Pd", "1b", 0.5, 0.5, 0], ["Pd", "2g", 0, 0.5, 0.6335], ["Sn", "1c", 0.5, 0.5, 0.5], ["Sn", "2g", 0, 0.5, 0.8876], ["Bi", "1d", 0, 0, 0.5]], "relaxed_in": "r²SCAN", "before_relaxation": {"source": "a calculated one from the Alexandria database", "space_group": "P-4m2", "cell": {"a": 4.834, "c": 10.983}, "sites": [["Ba", "2g", 0, 0.5, 0.2442], ["Pd", "1a", 0, 0, 0], ["Pd", "1b", 0.5, 0.5, 0], ["Pd", "2g", 0, 0.5, 0.6359], ["Sn", "1c", 0.5, 0.5, 0.5], ["Sn", "2g", 0, 0.5, 0.8862], ["Bi", "1d", 0, 0, 0.5]]}}, "values": {"formation_energy_eV_per_atom": -0.732, "energy_above_hull_meV_per_atom": 25, "cohesive_energy_eV_per_atom": 3.99, "band_gap_eV": 0.0, "states_at_fermi_level_per_eV_per_atom": 0.54, "unenhanced_sommerfeld_coefficient_mJ_per_K2_per_mol_of_atoms": 1.28, "density_g_per_cm3": 8.38, "volume_Å3_per_atom": 25.07, "magnetic_order": "none", "formation_energy_with_spin_orbit_eV_per_atom": -0.72, "band_gap_with_spin_orbit_eV": 0.0, "states_at_fermi_level_with_spin_orbit_per_eV_per_atom": 0.55, "dimensions_of_bonding": 3, "is_polar": false, "nearest_neighbours_Å": {"Pd–Sn": 2.7, "Pd–Bi": 2.81, "Ba–Pd": 3.57}, "neighbours": {"Ba": "8 Pd (4 at 3.57 and 4 at 3.66 Å), 7 Sn (2 at 3.64, 4 at 3.71 and 1 at 3.82 Å) and 2 Bi at 3.64 Å", "Pd1 and Pd2": "4 Sn at 2.70 Å, 4 Pd at 3.42 Å and 4 Ba at 3.57 Å", "Pd3": "3 Sn (1 at 2.72 and 2 at 2.81 Å), 2 Bi at 2.81 Å and 4 Ba at 3.66 Å", "Sn1": "4 Pd at 2.81 Å, 4 Bi at 3.42 Å and 4 Ba at 3.64 Å [distorted cuboctahedron]", "Sn2": "5 Pd (4 at 2.70 and 1 at 2.72 Å) and 5 Ba (4 at 3.71 and 1 at 3.82 Å)", "Bi": "4 Pd at 2.81 Å, 4 Sn at 3.42 Å and 4 Ba at 3.64 Å [distorted cuboctahedron]"}, "lowest_mixture_of_other_formulas": [{"formula": "Pd5Sn3", "space_group": "C2/c", "share_of_atoms": 0.4, "formation_energy_eV_per_atom": -0.523, "structure_is_by_analogy": true}, {"formula": "BaPd2Sn2", "space_group": "P2_1/m", "share_of_atoms": 0.375, "formation_energy_eV_per_atom": -0.752, "structure_is_from": "OQMD"}, {"formula": "Ba5Bi4", "space_group": "Cmce", "share_of_atoms": 0.225, "formation_energy_eV_per_atom": -1.181, "structure_is_by_analogy": true}], "energy_above_that_mixture_meV_per_atom": 25}, "notes_on_the_results": {"notes": ["The formation energy is relative to bcc Ba, fcc Pd (ferromagnetic in r²SCAN, unlike the real metal; the moments lower that metal by about 10 meV per Pd atom), grey Sn and rhombohedral Bi.", "No lower state came from starting with parallel or opposed spins."]}, "run_times": {"relaxation_and_ground_state": ["The learned potential PET-MAD, first guess at the structure, which DFT may not use (10 atoms): 18 s on 4 vCPUs (Intel Xeon).", "Our DFT code, r²SCAN single point, 10 runs: from 13 s (10 atoms, 128 k-points, light settings) to 48 s (20 atoms, 64 k-points, spin-polarised, light settings) on 4 vCPUs (AMD EPYC), summing to 4.4 min.", "Our DFT code, r²SCAN single point (20 atoms, 64 k-points, spin-polarised, light settings): 21 s on 16 vCPUs (AMD EPYC).", "Our DFT code, r²SCAN relaxation (10 atoms, 144 k-points, 5 steps): 34 s on 4 vCPUs (AMD EPYC).", "Our DFT code, r²SCAN single point with band energies (10 atoms, 192 k-points, bands at 101 k-points): 17 s on 16 vCPUs (AMD EPYC).", "Our DFT code, r²SCAN single point with density of states (10 atoms, 72 k-points, 576-point k-mesh for the density of states): 30 s on 4 vCPUs (AMD EPYC).", "Our DFT code, r²SCAN+SOC single point with density of states (10 atoms, 72 k-points, 576-point k-mesh for the density of states): 36 s on 16 vCPUs (AMD EPYC).", "Together these used 43 vCPU-minutes."]}}